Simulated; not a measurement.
{"formula": "Ca2LaNi4Ga2", "space_group": "C2/m", "property": "plasma frequency and Fermi velocity", "method": {"name": "r²SCAN", "program": "The DFT code and BoltzTraP2 26.3.1", "known_error": "In our tests on 28 metals, its plasma frequencies missed the measured ones by 13% in the median and were mostly too high, most of all in the magnets Fe and FeSn, at 1.7 and 2.6 times the measured."}, "notes": ["BoltzTraP2 interpolated the bands from 907 irreducible k-points. The sums over the Fermi surface are at 300 K, without spin–orbit coupling. The plasma frequency is Drude's, unscreened. All electrons are taken to have one mean free path λ, which isn't calculated. Correlations that make electrons heavier are left out."], "structure": {"cell": {"a": 10.111, "b": 4.145, "c": 8.16, "beta": 100.44}, "sites": [["Ca", "4i", 0.374, 0, 0.6115], ["La", "2a", 0, 0, 0], ["Ni", "4i", 0.0867, 0, 0.6437], ["Ni", "4i", 0.2587, 0, 0.9148], ["Ga", "4i", 0.3232, 0, 0.2201]], "relaxed_in": "r²SCAN", "starting_structure": "a calculated one from the Open Quantum Materials Database"}, "values": {"plasma_frequency_eV": 3.45, "rms_fermi_velocity_1e5_m_per_s": 3.75, "resistivity_times_mean_free_path_1e-16_ohm_m2": 17.1, "lowest_plasma_frequency_eV": 2.52, "highest_plasma_frequency_eV": 4.54, "resistivity_times_mean_free_path_along_best_axis_1e-16_ohm_m2": 11.3, "resistivity_times_mean_free_path_along_worst_axis_1e-16_ohm_m2": 25.8}, "ground_state": {"method": "r²SCAN", "program": "dft", "energy_above_hull_meV_per_atom": 7, "magnetic_order": "none"}, "notes_on_the_results": {"notes": ["The plasma frequency is 4.54 eV along b, 2.96 at 16° from [101] and 2.52 at 4° from [10−1], with a root mean square of 3.45. On their own k-mesh, these sums have 0.60 states per eV and atom at the Fermi level.", "The resistivity times λ is 11.3 × 10⁻¹⁶ Ω m² along b, 20.4 at 18° from [101] and 25.8 at 6° from [10−1], with a harmonic mean of 17.1."]}, "run_times": {"this_property": ["r²SCAN single point with band energies, 5 runs (9 atoms, 288 k-points): from 14 s (bands at 134 k-points) to 27 s (bands at 907 k-points) on 16 vCPUs (AMD EPYC), summing to 1.7 min.", "BoltzTraP2, band interpolation and Boltzmann transport, 3 runs (9 atoms): from 4 s (6 bands, 134 irreducible k-points) to 5 s (7 bands, 907 irreducible k-points) on 4 vCPUs (AMD EPYC), summing to 14 s.", "Together these used 28 vCPU-minutes."]}}